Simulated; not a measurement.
{"material": "amorphous SiO₂/largely crystalline HfO₂ with an oxide layer of 50% Ge and 50% Ho", "family": "dipole layers between amorphous silica and largely crystalline hafnia", "design": {"dopant": "Ho", "codopant": "Ge", "share": 50}, "added_cations_1e14_per_cm2": {"Ge": 3.63, "Ho": 3.63}, "method": "Learned potentials made this structure. NEP89 quenched the two films, and PET-MAD relaxed them, and then, with every mass set to 25 u, melted the middle of the stack at 5000 K, held it at 3200 K for 4.5 ps, cooled it to 1400 K in 9 ps and then to 100 K, and relaxed it. r²SCAN in our DFT code at 500 eV (PAW, Γ point, dipole correction) then relaxed it for up to 12 steps, towards 0.12 eV/Å. Atoms tagged 0 stayed where the potentials put them, and those tagged 2 moved as one body. The undoped stacks' and crystalline oxides' values were calculated beforehand in our DFT code, with the same PAW files. A threshold shift is the vacuum step of a blank, which is the same stack with a layer of HfO₂, less this stack's. The learned potential is poor for open 4f shells, so it melted Y in place of Ho, and only the DFT relaxation tells the two apart. There Ho is trivalent, with its 4f electrons held in the core, so their levels are left out of the gap.", "check_against_measurements": "This method missed its check: for six elements, differences between mean shifts were 0.32 V off, where 0.25 was allowed and predicting no change gives 0.44. That supports a large change's direction, and not its size. The other quantities are unchecked. No measured shift was compared for Ge. No measured shift was compared for Ho.", "limits": "There is no silicon channel, gate metal or fixed charge, and the layer was put at the interface by hand. The potentials have no explicit long-range electrostatics. PET-MAD's energies favour large dipoles more than r²SCAN's do, so it probably exaggerates differences between layers. The slab's free faces can set its gap. The melt's height is fixed by an assumed volume for each oxide, which the added thickness mostly repeats.", "note": "This is one small glass. Its step scatters from glass to glass by 0.6 to 1.2 V, depending on the layer, so only the mean of many is a prediction. A state's shares are as our DFT code divides it among the atoms, and another division would give other shares.", "caution": "Some of these results are doubtful; see the notes after them.", "zero_of_the_shifts": "The blank only adds HfO₂ to HfO₂, which should shift nothing, yet its vacuum step lies 0.26 ± 0.05 V from that of the stack with no layer, for an unknown cause. So the zero of these shifts is unsure by about that much, and those from the blank were mostly more negative than the measured ones. This layer's mean shift is negative from the blank and positive from the stack with no layer, so the calculation doesn't show which way it moves a threshold.", "threshold_shift_of_all_cells_V": {"mean": -0.225, "standard_error": 0.069, "cells": 126, "mean_from_the_stack_with_no_layer": 0.033}, "r2SCAN": {"vacuum_step_hafnia_less_silica_eV": -0.814, "slab_gap_eV": 3.83, "highest_filled_state_shares": {"O": 0.96, "Si": 0.0, "Hf": 0.03, "Ho": 0.01, "Ge": 0.0}, "lowest_empty_state_shares": {"O": 0.43, "Si": 0.0, "Hf": 0.55, "Ho": 0.0, "Ge": 0.01}, "threshold_shift_V": -0.846, "largest_force_left_eV_per_angstrom": 0.742, "dopants": {"Ge": {"effective_coordination_number": 3.96, "oxygen_bond_angstrom": 1.748, "share_of_its_oxygens_on_Si": 0.21, "share_of_its_oxygens_on_Hf": 0.57}, "Ho": {"effective_coordination_number": 5.22, "oxygen_bond_angstrom": 2.232, "share_of_its_oxygens_on_Si": 0.58, "share_of_its_oxygens_on_Hf": 0.53}}, "Si_O_Si_bridges": 40, "oxygens_on_one_Si": 16, "O_O_bonds": 0}, "structure_from_the_learned_potentials": {"cell_angstrom": [10.5, 10.5, 29.0], "elements": "O O O O O O Si O O O O Si O Si O O O O O O Si Si O O O Si O O Si Si O O Si O O O Si Si O O O Si O Si O Si O O O O O Si Si Si O O Si Si O Si O Si O Si O O O Si O O O Si O Hf Hf O O Hf O Hf Hf O O Hf O O Hf O O O O O Hf Hf Hf O O O O O O Hf O Hf O O O Hf O Hf O Hf Hf Hf O O Hf O O O O O O Hf O O O O O O O O Hf O O O Hf Hf O O Hf Hf O O O O Ho O O O Ho Ge O Ge O O Ge O O O O O Ho O Ge Ho", "tags": "0111001010010010101010111001010000101100101101000110011100100100110111011222112211222222211111112221222212221112211111212111122211211221212221111111111111111111111111", "positions_angstrom": [[5.513, 0.102, 5.486], [9.841, 0.582, 9.866], [4.379, 8.234, 14.652], [5.875, 7.093, 10.453], [1.048, 9.253, 6.249], [4.401, 6.578, 8.374], [4.348, 3.485, 9.608], [0.268, 1.223, 5.444], [6.777, 2.001, 12.05], [9.171, 1.807, 7.431], [7.974, 6.078, 5.316], [4.718, 0.816, 16.842], [6.774, 4.021, 6.295], [9.333, 6.546, 8.058], [9.632, 9.424, 12.106], [2.059, 8.61, 8.563], [7.627, 10.005, 13.988], [5.366, 3.629, 8.376], [10.224, 6.102, 12.141], [2.837, 3.448, 8.936], [4.957, 7.766, 9.329], [8.251, 4.642, 6.095], [4.624, 2.144, 10.455], [7.025, 5.069, 11.698], [3.822, 5.515, 15.062], [6.03, 10.327, 8.5], [4.247, 4.987, 6.332], [6.326, 0.2, 10.031], [10.263, 1.562, 8.583], [2.143, 8.709, 10.121], [8.074, 7.434, 7.503], [4.642, 2.486, 6.077], [9.298, 1.867, 5.811], [9.106, 3.44, 5.373], [0.16, 1.232, 12.352], [2.879, 0.58, 5.985], [5.697, 1.174, 11.196], [0.25, 6.358, 10.678], [4.71, 0.629, 7.959], [7.489, 8.835, 5.39], [1.74, 3.122, 11.423], [4.408, 0.924, 6.369], [1.365, 7.537, 10.85], [0.846, 2.684, 12.728], [7.22, 0.104, 7.446], [5.152, 5.409, 14.083], [5.75, 8.758, 8.263], [9.016, 5.047, 7.484], [2.831, 7.26, 6.429], [10.135, 3.677, 13.061], [1.55, 10.032, 10.854], [1.318, 0.357, 6.365], [1.547, 7.996, 7.155], [1.514, 3.662, 9.896], [4.559, 4.764, 10.564], [1.136, 5.211, 9.96], [7.268, 7.373, 6.07], [4.265, 6.544, 6.752], [4.906, 0.301, 12.34], [5.257, 3.793, 6.764], [1.049, 0.831, 7.902], [5.639, 5.716, 11.326], [5.643, 7.14, 6.11], [7.098, 10.354, 5.834], [6.086, 0.532, 16.005], [3.789, 8.55, 10.332], [0.276, 7.023, 7.438], [0.01, 0.046, 11.268], [0.434, 8.792, 18.31], [0.232, 2.95, 9.227], [8.124, 0.929, 5.172], [8.993, 9.238, 13.627], [7.674, 7.424, 16.794], [0.509, 1.866, 23.397], [0.51, 7.121, 23.395], [5.762, 3.02, 23.818], [2.487, 9.597, 20.047], [4.126, 5.25, 19.38], [9.263, 8.271, 23.82], [9.26, 9.706, 22.291], [0.733, 3.343, 19.514], [9.276, 9.497, 20.201], [2.254, 8.269, 23.821], [7.509, 7.123, 23.4], [7.509, 0.617, 21.81], [4.009, 0.617, 21.808], [2.26, 4.456, 22.298], [5.76, 8.271, 23.828], [9.26, 5.829, 23.768], [3.726, 4.476, 17.717], [8.814, 5.14, 14.88], [2.375, 4.432, 20.209], [1.159, 0.591, 15.004], [0.175, 6.066, 14.088], [7.648, 10.5, 19.387], [9.407, 4.155, 20.154], [7.513, 3.343, 22.004], [4.009, 5.868, 21.813], [0.512, 5.86, 21.816], [2.512, 7.504, 16.742], [0.511, 3.334, 22.006], [4.009, 7.119, 23.4], [5.756, 0.579, 23.765], [2.258, 9.704, 22.29], [5.458, 3.85, 13.898], [0.509, 8.584, 21.997], [2.262, 5.827, 23.77], [5.761, 4.46, 22.294], [8.268, 0.001, 17.562], [4.45, 1.883, 20.023], [9.944, 9.932, 14.783], [5.759, 9.708, 22.296], [9.263, 4.458, 22.297], [7.595, 3.862, 19.297], [5.477, 3.756, 20.15], [9.948, 1.814, 15.751], [10.357, 7.65, 19.961], [3.993, 7.162, 19.119], [2.257, 3.016, 23.826], [1.614, 0.503, 16.903], [4.01, 3.342, 22.009], [7.602, 2.308, 14.755], [4.906, 1.775, 18.131], [4.308, 9.034, 19.178], [2.496, 1.83, 19.544], [9.258, 0.576, 23.764], [4.01, 8.591, 22.011], [0.509, 0.61, 21.812], [5.529, 10.483, 20.113], [8.708, 6.907, 19.373], [7.508, 5.87, 21.816], [10.322, 6.986, 15.995], [8.218, 0.618, 15.677], [9.26, 3.019, 23.823], [5.758, 5.829, 23.768], [0.862, 3.612, 17.557], [7.51, 1.873, 23.393], [1.242, 0.26, 18.798], [7.509, 8.591, 22.009], [2.258, 0.574, 23.762], [4.008, 1.869, 23.394], [9.834, 3.71, 16.214], [6.387, 6.209, 14.721], [7.36, 1.952, 19.402], [8.832, 7.612, 13.989], [9.515, 6.686, 9.654], [2.738, 3.639, 16.097], [10.39, 1.574, 19.224], [6.472, 8.598, 18.994], [0.848, 6.364, 18.769], [5.583, 1.646, 14.119], [7.221, 7.106, 18.476], [1.742, 2.346, 14.05], [0.871, 7.345, 17.308], [4.119, 9.925, 17.454], [4.803, 6.194, 12.675], [7.952, 6.655, 15.283], [8.399, 3.982, 17.517], [2.246, 9.988, 13.881], [6.357, 5.63, 18.831], [0.958, 4.653, 15.228], [1.882, 7.108, 13.902], [7.91, 3.669, 13.028], [3.869, 1.679, 15.717], [3.123, 7.194, 15.154], [3.716, 9.014, 12.826]]}, "structure_after_r2SCAN": {"cell_angstrom": [10.5, 10.5, 29.0], "elements": "O O O O O O Si O O O O Si O Si O O O O O O Si Si O O O Si O O Si Si O O Si O O O Si Si O O O Si O Si O Si O O O O O Si Si Si O O Si Si O Si O Si O Si O O O Si O O O Si O Hf Hf O O Hf O Hf Hf O O Hf O O Hf O O O O O Hf Hf Hf O O O O O O Hf O Hf O O O Hf O Hf O Hf Hf Hf O O Hf O O O O O O Hf O O O O O O O O Hf O O O Hf Hf O O Hf Hf O O O O Ho O O O Ho Ge O Ge O O Ge O O O O O Ho O Ge Ho", "tags": "0111001010010010101010111001010000101100101101000110011100100100110111011222112211222222211111112221222212221112211111212111122211211221212221111111111111111111111111", "positions_angstrom": [[5.513, 0.102, 5.486], [9.871, 0.55, 9.826], [4.893, 8.433, 14.44], [6.0, 7.068, 10.356], [1.048, 9.253, 6.249], [4.401, 6.578, 8.374], [4.345, 3.508, 9.599], [0.268, 1.223, 5.444], [6.903, 2.097, 11.993], [9.171, 1.807, 7.431], [7.974, 6.078, 5.316], [5.001, 0.802, 16.689], [6.774, 4.021, 6.295], [9.333, 6.546, 8.058], [9.778, 9.435, 11.981], [2.059, 8.61, 8.563], [7.827, 10.19, 13.818], [5.366, 3.629, 8.376], [10.402, 5.938, 12.142], [2.837, 3.448, 8.936], [4.999, 7.742, 9.314], [8.251, 4.642, 6.095], [4.673, 2.192, 10.453], [7.102, 4.915, 11.448], [4.29, 5.766, 15.069], [6.03, 10.327, 8.5], [4.247, 4.987, 6.332], [6.396, 0.262, 9.993], [10.263, 1.562, 8.583], [2.196, 8.672, 10.112], [8.074, 7.434, 7.503], [4.642, 2.486, 6.077], [9.298, 1.867, 5.811], [9.106, 3.44, 5.373], [0.361, 1.244, 12.228], [2.879, 0.58, 5.985], [5.813, 1.27, 11.151], [0.281, 6.328, 10.651], [4.71, 0.629, 7.959], [7.489, 8.835, 5.39], [1.74, 3.295, 11.464], [4.408, 0.924, 6.369], [1.353, 7.545, 10.842], [0.973, 2.655, 12.768], [7.22, 0.104, 7.446], [5.344, 5.305, 13.911], [5.75, 8.758, 8.263], [9.016, 5.047, 7.484], [2.831, 7.26, 6.429], [10.199, 3.444, 13.342], [1.673, 10.038, 10.795], [1.318, 0.357, 6.365], [1.547, 7.996, 7.155], [1.52, 3.695, 9.89], [4.54, 4.822, 10.508], [1.154, 5.249, 9.823], [7.268, 7.373, 6.07], [4.265, 6.544, 6.752], [5.042, 0.369, 12.277], [5.257, 3.793, 6.764], [1.049, 0.831, 7.902], [5.752, 5.671, 11.187], [5.643, 7.14, 6.11], [7.098, 10.354, 5.834], [6.396, 0.577, 15.888], [3.837, 8.487, 10.327], [0.276, 7.023, 7.438], [0.141, 0.064, 11.182], [1.103, 8.622, 18.368], [0.239, 2.928, 9.273], [8.124, 0.929, 5.172], [9.156, 9.355, 13.498], [7.687, 7.452, 16.384], [1.07, 1.925, 23.096], [1.071, 7.18, 23.094], [6.323, 3.078, 23.517], [3.026, 9.748, 19.877], [4.683, 5.262, 19.039], [9.825, 8.329, 23.518], [9.822, 9.765, 21.99], [1.278, 3.545, 19.039], [9.908, 9.631, 19.892], [2.816, 8.327, 23.52], [8.07, 7.181, 23.099], [8.07, 0.676, 21.509], [4.57, 0.675, 21.507], [2.821, 4.514, 21.997], [6.321, 8.329, 23.526], [9.821, 5.887, 23.467], [4.183, 4.441, 17.427], [9.365, 5.363, 14.758], [2.948, 4.495, 19.914], [1.41, 0.572, 15.116], [0.657, 6.415, 13.998], [8.123, 10.57, 19.158], [9.938, 4.347, 19.855], [8.074, 3.402, 21.702], [4.571, 5.927, 21.512], [1.074, 5.918, 21.514], [3.03, 7.583, 16.622], [1.072, 3.392, 21.705], [4.57, 7.178, 23.098], [6.318, 0.638, 23.464], [2.82, 9.762, 21.989], [5.16, 3.7, 13.865], [1.071, 8.642, 21.696], [2.824, 5.885, 23.468], [6.322, 4.518, 21.993], [8.678, -0.107, 17.326], [4.806, 1.969, 19.783], [10.161, 9.99, 14.621], [6.32, 9.766, 21.995], [9.825, 4.516, 21.996], [8.175, 3.914, 18.93], [6.014, 3.772, 19.85], [10.212, 1.785, 15.654], [10.795, 7.432, 19.767], [4.466, 7.186, 18.903], [2.819, 3.074, 23.525], [1.784, 0.315, 17.006], [4.571, 3.4, 21.708], [7.766, 2.455, 14.66], [5.24, 1.81, 17.918], [4.762, 9.066, 19.0], [2.831, 1.916, 19.37], [9.82, 0.635, 23.462], [4.572, 8.649, 21.709], [1.07, 0.668, 21.511], [6.048, 10.567, 19.834], [9.16, 7.03, 18.889], [8.07, 5.928, 21.514], [10.854, 7.334, 15.814], [8.472, 0.718, 15.544], [9.821, 3.077, 23.522], [6.319, 5.887, 23.467], [1.444, 3.566, 17.038], [8.071, 1.932, 23.092], [1.427, 0.292, 18.93], [8.07, 8.649, 21.708], [2.82, 0.633, 23.461], [4.57, 1.928, 23.093], [10.36, 3.737, 15.747], [6.944, 5.591, 14.246], [7.919, 2.007, 18.986], [8.984, 7.735, 13.801], [9.512, 6.67, 9.666], [3.277, 3.724, 15.67], [10.77, 1.862, 19.006], [6.908, 8.622, 18.79], [1.213, 6.138, 18.473], [5.836, 1.591, 14.013], [7.602, 7.178, 18.137], [1.916, 2.34, 14.061], [1.403, 7.343, 17.172], [4.494, 9.884, 17.269], [5.028, 6.174, 12.58], [8.188, 6.638, 14.97], [9.046, 4.065, 17.188], [2.466, 10.026, 13.905], [6.861, 5.64, 18.489], [1.48, 4.899, 14.843], [2.437, 7.323, 13.709], [8.077, 3.818, 13.014], [4.072, 1.566, 15.571], [3.643, 7.424, 15.026], [3.856, 9.125, 12.733]]}, "notes_on_the_results": {"known_limit": "Where our DFT code holds a lanthanide's 4f shell in the core, it uses pslibrary's PAW files with an added f projector. That projector was set by agreement with VASP, so a repeat in VASP isn't wholly independent. "}, "run_times": ["melt and quench of 2 cells with the learned potential PET-MAD, 64 runs (166 atoms): 2,345 to 5,804 s each on 4 vCPUs (AMD EPYC, Intel Xeon).", "r²SCAN relaxation in our DFT code, 127 runs (166 atoms): 104 to 1,293 s each on 16 vCPUs (AMD EPYC, Intel Xeon).", "HSE06 single point in our DFT code, 4 runs (166 atoms): 643 to 992 s each on 16 vCPUs (AMD EPYC)."]}